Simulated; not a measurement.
{"formula": "AgAlO2", "space_group": "R-3m", "property": "point defect", "of": {"defect": "Si on Al's site"}, "method": {"name": "HSE06 supercell at one k-point, with the atoms held where r²SCAN left them after a search in PBEsol, and corrected for its size", "program": "VASP 6.6.1, with our DFT code for the band gap and the permittivities, and pydefect 0.10.1 for the correction", "known_error": "Twenty donors' levels were 0.13 eV from measured ones on average, but the eight deeper than 0.1 eV were 0.3 off and the worst 1.2."}, "notes": ["Charges from +1 to −1 were calculated, in a supercell of 72 atoms whose images lie 9.5 Å apart. There, at one mean-value k-point, away from Γ, VASP relaxed seven defect structures with PBEsol, and then, with r²SCAN, the best at each charge that the defect held. A relaxation stops, often at its first step in the second functional, once it is predicted to gain under 4 meV more in the first or 8 meV in the second, and that gain is counted. One that runs out of steps may have up to 50 meV left. The size correction (after Kumagai and Oba) uses a static permittivity of 8.1 to 11.0 by axis.", "A DX centre isn't ruled out, since the search has missed that deep state of charge −1 in other such donors. Only the nearest neighbours are listed, so longer bonds may be left out.", "The remaining notes are on the crystal's structure and ground state.", "r²SCAN puts Cu's and Ag's filled d levels too high, so such a compound's gap is typically 0.8 to 1.5 eV too narrow, and can close."], "caution": "Some of these results are doubtful; see the notes after them.", "structure": {"cell": {"a": 2.88, "c": 18.39}, "sites": [["Ag", "3a", 0, 0, 0], ["Al", "3b", 0, 0, 0.5], ["O", "6c", 0, 0, 0.1148]], "relaxed_in": "r²SCAN", "starting_structure": "a calculated one from the Materials Cloud three-dimensional crystals database, as copied in the data set Massive Atomic Diversity"}, "values": {"host_band_gap_eV": 2.8, "stable_charges": [1, 0], "transition_levels": [{"charges": "+1/0", "above_valence_band_eV": 2.73, "below_conduction_band_eV": 0.07, "kind": "shallow donor"}]}, "ground_state": {"method": "r²SCAN", "program": "our DFT code", "energy_above_hull_meV_per_atom": 0, "magnetic_order": "none"}, "notes_on_the_results": {"notes": ["VASP then ran HSE06 on two of the defect's structures and on the perfect cell, with the atoms held. Those are the states that were stable in r²SCAN or might become so, and the hybrid hasn't tested any other charge. The valence-band top is the perfect cell's highest level, moved by r²SCAN's step from its k-point to the true top, and the gap of 2.8 eV is HSE06's by our DFT code.", "As the Fermi level rises through the gap, the defect's charge goes from +1 to 0. (+1/0) is shallow: no deeper state of its electron was found, and a hydrogen-like model with a calculated band mass of 0.52 free-electron masses binds it by roughly 0.072 eV. No negative state was found to be stable in the gap.", "Counting from the valence-band top, the study from r²SCAN's energies, in the same gap, has (+1/0) shallow, about 0.072 eV from the conduction-band bottom by a hydrogen-like model.", "At a charge of +1, it has 6 O at 1.82 Å, where Al had 6 O at 1.92 Å.", "In HSE06 some of the charge is in a band at a charge of 0, so that state is left out.", "These further numbers aren't settled. A state at a charge of 0 isn't counted, since some of the charge is in a band. If it is counted, then by HSE06's own states, at +1 and 0, (+1/0) lies 0.08 eV below the conduction-band bottom. The energy of so spread an electron depends on the cell. At its one k-point, the perfect crystal's lowest empty level lies 0.35 eV above the conduction-band bottom, and the electron gains up to 0.17 eV by exchange with itself.", "A shallow level's depth isn't the hybrid's own, since the model takes its mass and permittivity from the study in r²SCAN. HSE06 often makes so wide a gap too narrow, by a few tenths of an eV or, in the widest, by over 2 eV, so levels may lie further from one edge or both than is given, and one just inside the true gap may be missed."]}, "run_times": {"this_property": ["Our DFT code, r²SCAN single point (4 atoms, 256 k-points): 3 s on 4 vCPUs (AMD EPYC).", "Our DFT code, HSE06 single point with band energies (4 atoms, 256 k-points, bands at 2 k-points): 15 s on 16 vCPUs (AMD EPYC).", "Our DFT code, r²SCAN single point with band energies (4 atoms, 400 k-points, bands at 4 k-points): 5 s on 4 vCPUs (AMD EPYC).", "Our DFT code, r²SCAN DFPT Γ-point phonons, permittivity and Born charges with their ground state (4 atoms, 256 k-points, 256-point k-mesh for the density and further k-points of its own for the field's response): 12 s on 4 vCPUs (AMD EPYC).", "pydefect, finite-size charge corrections, 7 runs: 2 to 3 s each on 4 vCPUs, summing to 15 s.", "Its runs, timed or not, include those on the perfect crystal, and the semilocal search for the defect's structures."]}}